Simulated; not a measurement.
{"material": "amorphous SiO₂/largely crystalline HfO₂ with an oxide layer of 75% Dy and 25% Sr", "family": "dipole layers between amorphous silica and largely crystalline hafnia", "design": {"dopant": "Dy", "codopant": "Sr", "share": 25}, "added_cations_1e14_per_cm2": {"Dy": 5.44, "Sr": 1.81}, "method": "Learned potentials made this structure. NEP89 quenched the two films, and PET-MAD relaxed them, and then, with every mass set to 25 u, melted the middle of the stack at 5000 K, held it at 3200 K for 4.5 ps, cooled it to 1400 K in 9 ps and then to 100 K, and relaxed it. r²SCAN in our DFT code at 500 eV (PAW, Γ point, dipole correction) then relaxed it for up to 12 steps, towards 0.12 eV/Å. Atoms tagged 0 stayed where the potentials put them, and those tagged 2 moved as one body. The undoped stacks' and crystalline oxides' values were calculated beforehand in our DFT code, with the same PAW files. A threshold shift is the vacuum step of a blank, which is the same stack with a layer of HfO₂, less this stack's. The learned potential is poor for open 4f shells, so it melted Y in place of Dy, and only the DFT relaxation tells the two apart. There Dy is trivalent, with its 4f electrons held in the core, so their levels are left out of the gap.", "check_against_measurements": "This method missed its check: for six elements, differences between mean shifts were 0.32 V off, where 0.25 was allowed and predicting no change gives 0.44. That supports a large change's direction, and not its size. The other quantities are unchecked. Measured with Dy alone, in other stacks: about −0.25 V from a 1 nm cap, of which an unknown share reached the interface (Van Elshocht et al., Journal of Vacuum Science and Technology B 27, 209, 2009). Measured with Sr alone, in other stacks: the most negative of five caps of unknown dose (Kirsch et al., Applied Physics Letters, 2008), whose shifts were 0.25 to 0.6 V in size (Sivasubramani et al., VLSI Symposium 2007).", "limits": "There is no silicon channel, gate metal or fixed charge, and the layer was put at the interface by hand. The potentials have no explicit long-range electrostatics. PET-MAD's energies favour large dipoles more than r²SCAN's do, so it probably exaggerates differences between layers. The slab's free faces can set its gap. The melt's height is fixed by an assumed volume for each oxide, which the added thickness mostly repeats.", "note": "This is one small glass. Its step scatters from glass to glass by 0.6 to 1.2 V, depending on the layer, so only the mean of many is a prediction. A state's shares are as our DFT code divides it among the atoms, and another division would give other shares.", "caution": "Some of these results are doubtful; see the notes after them.", "zero_of_the_shifts": "The blank only adds HfO₂ to HfO₂, which should shift nothing, yet its vacuum step lies 0.26 ± 0.05 V from that of the stack with no layer, for an unknown cause. So the zero of these shifts is unsure by about that much, and those from the blank were mostly more negative than the measured ones.", "threshold_shift_of_all_cells_V": {"mean": -0.654, "standard_error": 0.077, "cells": 128, "mean_from_the_stack_with_no_layer": -0.39}, "r2SCAN": {"vacuum_step_hafnia_less_silica_eV": -1.411, "slab_gap_eV": 4.395, "highest_filled_state_shares": {"O": 0.95, "Si": 0.0, "Hf": 0.04, "Dy": 0.0, "Sr": 0.01}, "lowest_empty_state_shares": {"O": 0.42, "Si": 0.0, "Hf": 0.56, "Dy": 0.01, "Sr": 0.01}, "threshold_shift_V": 0.384, "largest_force_left_eV_per_angstrom": 0.037, "dopants": {"Dy": {"effective_coordination_number": 5.04, "oxygen_bond_angstrom": 2.256, "share_of_its_oxygens_on_Si": 0.38, "share_of_its_oxygens_on_Hf": 0.75}, "Sr": {"effective_coordination_number": 4.66, "oxygen_bond_angstrom": 2.455, "share_of_its_oxygens_on_Si": 0.22, "share_of_its_oxygens_on_Hf": 1.0}}, "Si_O_Si_bridges": 43, "oxygens_on_one_Si": 10, "O_O_bonds": 0}, "structure_from_the_learned_potentials": {"cell_angstrom": [10.5, 10.5, 29.0], "elements": "O Si O Si O O O O O O Si O Si O O O O Si O Si O O O Si O O Si O O O O Si Si Si O O Si O Si O O O O O O O Si Si Si O Si O Si Si O Si O O O O Si O Si Si O O O O O O Si O O Hf O O O O O O O Hf O O Hf O O Hf Hf Hf Hf O O O O O Hf O O O O O Hf O Hf Hf Hf O Hf O Hf Hf O O O Hf O Hf Hf O O O O Hf O O O O O O Hf O O Hf O O Hf O O Hf Hf O O O Dy Dy O O Sr O Dy Dy Dy O O O O Sr O O O O Dy", "tags": "1000110001011011010110111001100111110001110011100010011110000100000001001121121222111222111222112121122121211221121121122122122221122211211222111111111111111111111", "positions_angstrom": [[0.948, 3.823, 9.875], [8.499, 0.38, 6.42], [6.005, 5.307, 8.012], [9.253, 5.872, 6.955], [4.201, 2.235, 11.186], [6.428, 3.476, 10.28], [2.183, 1.842, 8.201], [8.112, 10.235, 7.863], [0.698, 2.908, 6.281], [6.288, 8.904, 9.258], [9.8, 2.844, 7.128], [9.206, 5.029, 10.154], [1.06, 2.265, 9.326], [5.594, 0.103, 7.394], [10.351, 1.792, 14.381], [6.56, 8.737, 11.958], [1.512, 9.627, 7.87], [6.306, 7.933, 10.533], [10.091, 1.973, 8.464], [8.84, 6.563, 9.807], [4.303, 4.546, 9.559], [7.318, 10.379, 5.408], [6.687, 0.807, 9.882], [4.262, 5.585, 10.795], [4.843, 9.967, 14.021], [7.854, 5.862, 6.123], [1.434, 7.113, 6.106], [0.34, 5.578, 12.048], [2.89, 8.486, 9.786], [1.994, 0.681, 5.84], [9.397, 4.352, 7.494], [0.071, 7.197, 12.108], [2.708, 1.946, 11.881], [9.345, 2.337, 13.189], [5.67, 8.507, 16.125], [4.958, 7.031, 10.587], [5.011, 2.874, 6.205], [5.503, 6.865, 5.905], [4.252, 7.87, 5.913], [7.319, 6.725, 10.243], [10.234, 7.764, 13.591], [1.614, 1.558, 10.694], [9.069, 6.907, 8.219], [4.816, 9.271, 5.197], [9.601, 7.551, 10.849], [2.805, 6.152, 11.17], [5.413, 3.259, 11.592], [2.5, 8.381, 8.261], [2.096, 2.129, 6.596], [8.59, 2.023, 6.398], [2.794, 7.789, 11.225], [5.71, 4.23, 5.624], [5.738, 3.947, 8.889], [10.408, 4.371, 11.02], [6.171, 2.602, 12.846], [3.348, 9.685, 13.371], [9.967, 3.076, 11.876], [1.685, 7.072, 7.725], [0.053, 6.23, 5.987], [9.991, 10.393, 6.114], [1.025, 9.971, 6.339], [4.91, 4.751, 12.057], [6.66, 10.376, 8.576], [6.28, 5.552, 6.411], [3.852, 8.416, 7.38], [5.303, 1.534, 5.323], [3.381, 3.003, 6.171], [5.571, 2.79, 7.75], [1.128, 8.597, 5.511], [2.87, 0.528, 12.642], [5.718, 0.02, 5.771], [2.946, 6.941, 5.42], [1.15, 10.396, 20.12], [6.321, 8.384, 14.212], [6.39, 9.172, 21.983], [0.66, 5.524, 15.145], [2.448, 7.977, 16.908], [6.387, 3.926, 21.984], [7.869, 4.091, 16.504], [8.14, 3.6, 23.795], [8.14, 8.851, 23.796], [4.638, 5.04, 22.278], [9.96, 5.286, 18.189], [1.07, 2.426, 19.824], [9.878, 1.224, 19.594], [9.888, 9.174, 21.98], [1.146, 1.157, 23.743], [8.138, 10.289, 22.27], [1.245, 3.895, 18.467], [2.769, 1.157, 19.673], [8.183, 3.934, 18.498], [9.892, 1.199, 21.789], [4.64, 1.157, 23.742], [2.886, 3.927, 21.985], [6.313, 6.433, 14.479], [1.568, 3.464, 16.537], [4.64, 10.288, 22.271], [2.584, 0.162, 17.912], [1.137, 3.598, 23.803], [8.116, 7.631, 19.196], [8.522, 3.505, 13.971], [6.389, 6.45, 21.793], [2.888, 7.704, 23.375], [8.069, 5.262, 20.112], [2.888, 2.451, 23.37], [1.363, 7.415, 15.204], [9.889, 2.453, 23.371], [3.754, 8.513, 12.307], [1.131, 9.313, 17.932], [1.134, 8.851, 23.797], [1.139, 5.038, 22.277], [9.796, 6.588, 19.669], [4.635, 4.27, 16.081], [2.891, 1.204, 21.783], [8.26, 2.442, 19.85], [2.86, 6.68, 19.678], [4.634, 3.598, 23.799], [6.273, 6.757, 19.674], [4.674, 4.187, 18.186], [9.892, 3.923, 21.984], [8.132, 1.161, 23.74], [1.209, 5.29, 20.149], [1.145, 6.41, 23.747], [1.138, 10.29, 22.27], [8.146, 10.471, 20.16], [2.893, 6.454, 21.79], [2.887, 9.178, 21.988], [9.888, 6.449, 21.793], [8.141, 6.409, 23.748], [2.944, 5.494, 18.076], [6.565, 1.176, 19.604], [6.387, 1.2, 21.784], [4.64, 8.847, 23.796], [6.39, 7.701, 23.375], [2.133, 9.248, 14.343], [6.027, 5.818, 17.954], [9.889, 7.706, 23.372], [4.629, 5.266, 20.13], [0.082, 8.818, 16.156], [6.387, 2.452, 23.368], [8.141, 5.039, 22.275], [4.639, 6.407, 23.752], [4.546, 7.759, 19.318], [4.646, 0.434, 20.097], [4.401, 6.824, 16.504], [9.952, 3.699, 15.774], [3.255, 2.888, 18.71], [7.937, 9.354, 14.685], [8.007, 9.217, 17.303], [1.335, 8.13, 11.769], [6.596, 4.322, 14.744], [9.985, 9.948, 14.262], [6.683, 0.54, 11.953], [9.982, 10.464, 18.052], [1.009, 7.748, 19.283], [6.479, 0.421, 17.822], [8.664, 0.919, 12.722], [4.545, 0.063, 16.554], [2.424, 3.114, 12.943], [9.878, 2.818, 17.97], [6.207, 3.071, 18.69], [3.129, 6.472, 14.78], [2.572, 4.34, 14.788]]}, "structure_after_r2SCAN": {"cell_angstrom": [10.5, 10.5, 29.0], "elements": "O Si O Si O O O O O O Si O Si O O O O Si O Si O O O Si O O Si O O O O Si Si Si O O Si O Si O O O O O O O Si Si Si O Si O Si Si O Si O O O O Si O Si Si O O O O O O Si O O Hf O O O O O O O Hf O O Hf O O Hf Hf Hf Hf O O O O O Hf O O O O O Hf O Hf Hf Hf O Hf O Hf Hf O O O Hf O Hf Hf O O O O Hf O O O O O O Hf O O Hf O O Hf O O Hf Hf O O O Dy Dy O O Sr O Dy Dy Dy O O O O Sr O O O O Dy", "tags": "1000110001011011010110111001100111110001110011100010011110000100000001001121121222111222111222112121122121211221121121122122122221122211211222111111111111111111111", "positions_angstrom": [[0.983, 3.784, 9.848], [8.499, 0.38, 6.42], [6.005, 5.307, 8.012], [9.253, 5.872, 6.955], [4.072, 2.094, 11.025], [6.365, 3.441, 10.288], [2.183, 1.842, 8.201], [8.112, 10.235, 7.863], [0.698, 2.908, 6.281], [6.303, 8.834, 9.147], [9.8, 2.844, 7.128], [9.181, 4.958, 10.084], [1.034, 2.229, 9.293], [5.594, 0.103, 7.394], [10.121, 1.695, 14.217], [6.46, 8.581, 11.808], [1.512, 9.627, 7.87], [6.24, 7.816, 10.375], [10.091, 1.973, 8.464], [8.793, 6.488, 9.768], [4.238, 4.446, 9.446], [7.318, 10.379, 5.408], [6.587, 0.747, 9.905], [4.16, 5.482, 10.673], [4.881, 9.972, 13.691], [7.854, 5.862, 6.123], [1.434, 7.113, 6.106], [0.294, 5.498, 11.982], [2.892, 8.501, 9.788], [1.994, 0.681, 5.84], [9.397, 4.352, 7.494], [0.021, 7.117, 12.011], [2.611, 1.731, 11.745], [9.175, 2.242, 12.99], [5.347, 8.299, 15.78], [4.887, 6.908, 10.429], [5.011, 2.874, 6.205], [5.503, 6.865, 5.905], [4.252, 7.87, 5.913], [7.26, 6.598, 10.162], [10.159, 7.714, 13.463], [1.468, 1.41, 10.614], [9.069, 6.907, 8.219], [4.816, 9.271, 5.197], [9.532, 7.495, 10.794], [2.696, 6.057, 10.978], [5.244, 3.132, 11.488], [2.5, 8.381, 8.261], [2.096, 2.129, 6.596], [8.59, 2.023, 6.398], [2.757, 7.676, 11.153], [5.71, 4.23, 5.624], [5.738, 3.947, 8.889], [10.376, 4.29, 10.944], [5.927, 2.464, 12.778], [3.35, 9.539, 13.234], [9.908, 2.958, 11.72], [1.685, 7.072, 7.725], [0.053, 6.23, 5.987], [9.991, 10.393, 6.114], [1.025, 9.971, 6.339], [4.721, 4.623, 11.959], [6.66, 10.376, 8.576], [6.28, 5.552, 6.411], [3.852, 8.416, 7.38], [5.303, 1.534, 5.323], [3.381, 3.003, 6.171], [5.571, 2.79, 7.75], [1.128, 8.597, 5.511], [2.773, 0.247, 12.368], [5.718, 0.02, 5.771], [2.946, 6.941, 5.42], [0.827, 10.054, 19.731], [6.148, 8.145, 13.945], [6.038, 8.821, 21.596], [0.449, 5.407, 14.98], [2.154, 7.615, 16.839], [6.035, 3.574, 21.597], [7.526, 3.714, 16.193], [7.788, 3.248, 23.408], [7.787, 8.499, 23.409], [4.285, 4.688, 21.891], [9.599, 4.985, 17.766], [0.761, 2.088, 19.512], [9.527, 0.956, 19.243], [9.536, 8.822, 21.592], [0.794, 0.806, 23.356], [7.786, 9.937, 21.883], [0.941, 3.555, 18.157], [2.456, 0.845, 19.307], [7.816, 3.594, 18.162], [9.539, 0.847, 21.402], [4.288, 0.806, 23.355], [2.534, 3.575, 21.598], [6.207, 6.222, 14.234], [1.252, 3.192, 16.229], [4.288, 9.936, 21.884], [2.257, -0.113, 17.555], [0.785, 3.246, 23.416], [7.774, 7.3, 18.845], [8.336, 3.45, 13.677], [6.037, 6.098, 21.406], [2.536, 7.352, 22.987], [7.726, 4.932, 19.746], [2.536, 2.099, 22.983], [1.21, 7.249, 15.019], [9.537, 2.101, 22.984], [3.74, 8.242, 12.311], [0.808, 9.065, 17.71], [0.782, 8.499, 23.41], [0.786, 4.686, 21.89], [9.445, 6.244, 19.286], [4.338, 4.029, 15.771], [2.539, 0.852, 21.395], [7.888, 2.118, 19.524], [2.476, 6.391, 19.253], [4.282, 3.246, 23.411], [5.954, 6.422, 19.324], [4.351, 3.885, 17.86], [9.54, 3.571, 21.597], [7.78, 0.809, 23.353], [0.853, 4.962, 19.761], [0.793, 6.058, 23.359], [0.785, 9.938, 21.882], [7.789, 10.135, 19.765], [2.541, 6.102, 21.403], [2.535, 8.826, 21.601], [9.536, 6.098, 21.406], [7.788, 6.058, 23.361], [2.604, 5.139, 17.734], [6.206, 0.844, 19.238], [6.035, 0.848, 21.397], [4.288, 8.495, 23.409], [6.038, 7.35, 22.988], [2.322, 9.145, 14.398], [5.772, 5.468, 17.61], [9.537, 7.354, 22.985], [4.307, 4.934, 19.753], [-0.09, 8.672, 15.885], [6.035, 2.1, 22.981], [7.788, 4.688, 21.888], [4.287, 6.055, 23.365], [4.23, 7.385, 18.859], [4.303, 0.062, 19.728], [4.172, 6.603, 16.299], [9.666, 3.63, 15.54], [2.941, 2.554, 18.355], [7.738, 9.154, 14.455], [7.681, 8.95, 17.034], [1.307, 8.033, 11.708], [6.318, 4.097, 14.456], [9.727, 9.865, 14.128], [6.458, 0.378, 11.973], [9.636, 10.208, 17.713], [0.616, 7.427, 19.001], [6.14, 0.127, 17.45], [8.466, 0.832, 12.556], [4.195, -0.133, 16.169], [2.326, 2.848, 12.844], [9.561, 2.534, 17.694], [5.85, 2.722, 18.344], [2.933, 6.289, 14.553], [2.338, 4.15, 14.599]]}, "notes_on_the_results": {"known_limit": "Where our DFT code holds a lanthanide's 4f shell in the core, it uses pslibrary's PAW files with an added f projector. That projector was set by agreement with VASP, so a repeat in VASP isn't wholly independent. "}, "run_times": ["melt and quench of 2 cells with the learned potential PET-MAD, 64 runs (163 atoms): 3,008 to 5,317 s each on 4 vCPUs (AMD EPYC, Intel Xeon).", "r²SCAN relaxation in our DFT code, 128 runs (163 atoms): 132 to 800 s each on 16 vCPUs (AMD EPYC, Intel Xeon).", "HSE06 single point in our DFT code, 4 runs (163 atoms): 485 to 1,202 s each on 16 vCPUs (AMD EPYC, Intel Xeon)."]}